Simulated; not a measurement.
{"title": "On fluorinated bixbyite In₂O₃(111), with 3.4 F per nm², one In atom takes 2 C₂H₅ in exchange for the surface's halide", "sort": "ligand exchange", "process": "A model of a step in thermal atomic layer etching. Materials and reagents are varied systematically, so this pair needn't be a known or workable etch.", "surface": "fluorinated bixbyite In₂O₃(111), with 3.4 F per nm². The reacting atom is one of the top In atoms, chosen for its bonds to F. It starts with 3 O and 3 F as neighbours, of which no F is terminal.", "notation": "Each energy is that of its equation's right side less the left, so it's negative where energy is released. What isn't in square brackets is a gas.", "series": [{"series": "On fluorides and fluorinated surfaces, a metal atom takes 2 C₂H₅ in exchange for the surface's halide", "what_changes": "the surface", "here": "fluorinated bixbyite In₂O₃(111), with 3.4 F per nm²"}, {"series": "On fluorinated bixbyite In₂O₃(111), with 3.4 F per nm², one In atom takes 2 of an anionic ligand in exchange for the surface's halide", "what_changes": "the ligand", "here": "C₂H₅"}, {"series": "On fluorinated bixbyite In₂O₃(111), with 3.4 F per nm², one In atom takes one C₂H₅ after another", "what_changes": "their number", "here": 2}], "method": {"slab": "The slab was cut from the bulk crystal, with 3 trilayers, of which the lowest is held. Some of the top layer's O were each exchanged for two F, at places that were sought with the learned potential PET-MAD and ranked in r²SCAN+rVV10. Its back has the same ending, which is held too. For this record DFT relaxed all but the 43 held atoms of the slab's 126 (In₄₈O₆₆F₁₂), in a periodic cell of 14.32 by 14.32 Å at 120° (1.78 nm²) that is 27.5 Å high.", "dft": "Plane-wave PAW DFT in our DFT code, with a cutoff of 570 eV (around which the plane waves fade out), a 2×2 mesh of k-points shifted from Γ by 0.5 and 0.5 of a step, Gaussian smearing of 0.02 eV and a dipole correction. Each gas is one molecule in a box, at the same cutoff. Structures were converged on r²SCAN+rVV10's own forces, to 0.03 eV/Å unless a doubt says otherwise, by our optimiser, in which a learned potential only chooses the next point. Each energy is then a single point with a search for lower electronic states, magnetic ones included. The values in HSE06-D3(BJ), rev-vdW-DF2, RPBE and ωB97M-V are such single points on r²SCAN+rVV10's structures, and not those methods' own minima or saddles. RPBE has no dispersion term, so can put a state that dispersion binds, as it does a large adsorbed molecule, far too high.", "search": "Each changed surface was searched with the potential PET-MAD-S 1.6, learned from r²SCAN without spin, with D3(BJ) added, in 144 to 624 relaxations from random starts, short hot dynamics, ligands placed anew and hops of anions. Only forms in which every ligand is whole and bonded to the reacting atom, and no other metal atom has moved by over 1.6 Å, were counted. Those counts include a deeper search, from new starts and with more moves of anions, for the surface with 2 C₂H₅ on its In atom and 2 F fewer and the surface without its In atom and 3 F. The vacancy was also searched without the limit on moves, which gained 0.1 eV at most. More starts were then made from these states' forms and their relatives' (with other ligands, or more or fewer, on this slab or a like one), and most were first relaxed and ranked with a second learned potential. Such a start led DFT to the given form of [the surface with 2 C₂H₅ on its In atom and 2 F fewer]. This record's counts and times leave out that ranking, and the starts that weren't kept. Molecules' shapes and spins were searched with the learned potential OrbMol-v2. DFT relaxed the lowest one or few of each, and its own lowest is given. A lower form may exist."}, "known_errors": ["This sort missed our check against the temperatures at which chlorosilanes and TiCl₄ begin to etch fluoride powders, which tests only an order. Over 17 cases, the energy of an atom's whole removal from one flat face in r²SCAN+rVV10 put 28 of 38 like pairs (74%) in the measured order, where the mark was 75% and chance gives 50%. Those cases rest on seven slabs, and no other ligand or sort of surface was tested.", "A search with twice the effort and another seed led DFT to a form of one of the changed surfaces over 0.1 eV lower in 11 of 46 repeated cases (by up to 1.33 eV). Those repeats were made without any deeper search. On halides, slabs with 1.5 to 2.1 times the atoms changed 12 cases' energies by 0.076 eV on average (2.1% of their mean size), and by at most 0.22. VASP, on the same structures and where it found the same total moments, changed 26 cases' energies by 0.035 eV on average (1.3% of their mean size), and by at most 0.18. A finer k-mesh changed 24 cases' energies by 0.007 eV on average (0.2% of their mean size), and by at most 0.08.", "With two or more ligands on the atom, one search alone can miss a far lower form. ", "Molecules and crystals passed our check of the changes between like cases, against measured or tabulated enthalpies, which include the vibrations that these energies lack. r²SCAN+rVV10's mean errors, with their shares of the enthalpies' mean size, were 0.17 eV (5%) for 19 sublimations of halides, 0.10 eV (9%) for 13 gaseous dimers and adducts, 0.31 eV (33%) for 9 gas reactions that each exchange two to four F for Cl (half of it from InF₃ alone) and 0.33 eV (35%) for 4 reactions that form gaseous acetylacetonates. In the first two groups its values mostly lie above the enthalpies. On r²SCAN+rVV10's structures the four shares were 4, 8, 50 and 52% in HSE06-D3(BJ); 11, 10, 39 and 46% in rev-vdW-DF2; 43, 42, 41 and 53% in RPBE; 4, 5, 35 and 24% in ωB97M-V.", "Energies are electronic ones, extrapolated to no smearing, with no zero-point, thermal or entropy terms and no spin–orbit coupling. They hold for this slab and coverage, and the slab's size wasn't varied for this case.", "These are differences between minima. No barrier was calculated, nor any decomposition of the ligands, and each gas is the one written molecule, though some would condense or form larger ones."], "values": [{"quantity": "energy to take up the last ligand from its acid", "definition": "[the surface with 1 C₂H₅ on its In atom and 1 F fewer] + C₂H₆ → [the surface with 2 C₂H₅ on its In atom and 2 F fewer] + HF", "eV": {"r²SCAN+rVV10": 3.31, "HSE06-D3(BJ)": 2.85, "rev-vdW-DF2": 2.75, "RPBE": 2.27, "ωB97M-V": 3.28}, "agreement": "The 4 methods with dispersion agree on the sign, and span 0.56 eV, or 17% of r²SCAN+rVV10's value. RPBE, without dispersion, has the same sign as r²SCAN+rVV10."}, {"quantity": "energy for the atom to leave with its ligands", "definition": "[the surface with 2 C₂H₅ on its In atom and 2 F fewer] → [the surface without its In atom and 3 F] + InF(C₂H₅)₂", "eV": {"r²SCAN+rVV10": 2.7, "HSE06-D3(BJ)": 2.7, "rev-vdW-DF2": 2.18, "RPBE": 0.91, "ωB97M-V": 2.73}, "agreement": "The 4 methods with dispersion agree on the sign, and span 0.55 eV, or 20% of r²SCAN+rVV10's value. RPBE, without dispersion, has the same sign as r²SCAN+rVV10."}, {"quantity": "energy for the atom to leave as its plain halide", "definition": "[the starting surface] → [the surface without its In atom and 3 F] + InF₃", "eV": {"r²SCAN+rVV10": 6.65, "HSE06-D3(BJ)": 6.17, "rev-vdW-DF2": 5.54, "RPBE": 3.88, "ωB97M-V": 6.68}, "agreement": "The 4 methods with dispersion agree on the sign, and span 1.14 eV, or 17% of r²SCAN+rVV10's value. RPBE, without dispersion, has the same sign as r²SCAN+rVV10."}, {"quantity": "energy of the whole removal from this site", "definition": "[the starting surface] + 2 C₂H₆ → [the surface without its In atom and 3 F] + InF(C₂H₅)₂ + 2 HF", "eV": {"r²SCAN+rVV10": 8.09, "HSE06-D3(BJ)": 7.39, "rev-vdW-DF2": 6.82, "RPBE": 5.36, "ωB97M-V": 8.02}, "agreement": "The 4 methods with dispersion agree on the sign, and span 1.27 eV, or 16% of r²SCAN+rVV10's value. RPBE, without dispersion, has the same sign as r²SCAN+rVV10."}, {"quantity": "dimerisation energy of the product", "definition": "2 InF(C₂H₅)₂ → (InF(C₂H₅)₂)₂", "eV": {"r²SCAN+rVV10": -2.1, "HSE06-D3(BJ)": -1.94, "rev-vdW-DF2": -1.78, "RPBE": -1.24, "ωB97M-V": -2.07}, "agreement": "The 4 methods with dispersion agree on the sign, and span 0.32 eV, or 15% of r²SCAN+rVV10's value. RPBE, without dispersion, has the same sign as r²SCAN+rVV10."}, {"quantity": "energy to take up the last ligand from another reagent", "definition": "[the surface with 1 C₂H₅ on its In atom and 1 F fewer] + Zn(C₂H₅)₂ → [the surface with 2 C₂H₅ on its In atom and 2 F fewer] + ZnF(C₂H₅)", "eV": {"r²SCAN+rVV10": 1.99, "HSE06-D3(BJ)": 1.63, "rev-vdW-DF2": 1.48, "RPBE": 0.99, "ωB97M-V": 2.02}, "agreement": "The 4 methods with dispersion agree on the sign, and span 0.54 eV, or 27% of r²SCAN+rVV10's value. RPBE, without dispersion, has the same sign as r²SCAN+rVV10."}, {"quantity": "energy of the whole removal from this site by that reagent", "definition": "[the starting surface] + 2 Zn(C₂H₅)₂ → [the surface without its In atom and 3 F] + InF(C₂H₅)₂ + 2 ZnF(C₂H₅)", "eV": {"r²SCAN+rVV10": 5.46, "HSE06-D3(BJ)": 4.95, "rev-vdW-DF2": 4.29, "RPBE": 2.79, "ωB97M-V": 5.49}, "agreement": "The 4 methods with dispersion agree on the sign, and span 1.20 eV, or 22% of r²SCAN+rVV10's value. RPBE, without dispersion, has the same sign as r²SCAN+rVV10."}], "notes": ["In the search for the surface with 1 C₂H₅ on its In atom and 1 F fewer, the learned potential met a form 1.78 eV below its own lowest, in which a ligand broke up or bonded to another atom than a metal's, and which DFT didn't calculate. That form was passed over, so the state may be metastable.", "In the search for the surface with 2 C₂H₅ on its In atom and 2 F fewer, the learned potential met a form 3.35 eV below the given one, in which a ligand broke up or bonded to another atom than a metal's, and which DFT didn't calculate (DFT met a form 0.64 eV lower in which a ligand was no longer bonded to the reacting atom). That form was passed over, so the state may be metastable.", "With 2 C₂H₅, the In atom has moved 6.3 Å from its site, and is already partly removed."], "states": {"about": "All of these are r²SCAN+rVV10's, unless a key names another method. An atom's number is its place in the cell, and a bonded neighbour is any atom within about 1.3 times the sum of the covalent radii. A slab's gap and edges are those of the whole thin slab at its k-points, surface states and underside included, so they aren't the material's own. Those points omit Γ, so they can overstate even the slab's gap, and serve only to compare states. Where a molecule has no bound empty level, its LUMO is a state of its box. The dipole is the whole cell's, and is positive where its positive end is on top. Numbers differ from state to state. Positions are those of the reacting atom, its ligands and their bonded neighbours, or of the atoms around a vacancy, with the vacuum along +z.", "each": [{"state": "the starting surface", "formula": "In₄₈O₆₆F₁₂", "bonded_neighbours_Å": {"In102": "O85 2.11, O86 2.11, O84 2.11, F122 2.22, F123 2.22, F121 2.22"}, "bonds_that_tie_it_to_the_surface_Å": {"In102": [2.11, 2.11, 2.11, 2.22, 2.22, 2.22]}, "bader_charges_e": {"In102": 2.03}, "gap_eV": {"r²SCAN+rVV10": 1.99, "HSE06-D3(BJ)": 2.96}, "band_edges_from_the_vacuum_eV": {"r²SCAN+rVV10": {"highest_filled": -7.25, "lowest_empty": -5.26}, "HSE06-D3(BJ)": {"highest_filled": -7.94, "lowest_empty": -4.98}}, "dipole_e_Å": 0.04, "positions_Å": "O84 15.99 0.97 12.30; O85 14.33 -1.93 12.30; O86 12.65 0.96 12.30; In102 14.32 0.00 13.16; F121 14.38 1.89 14.32; F122 12.66 -0.89 14.32; F123 15.92 -0.99 14.32"}, {"state": "the surface with 1 C₂H₅ on its In atom and 1 F fewer", "formula": "In₄₈C₂H₅O₆₆F₁₁", "other_starts_relaxed_by_dft_lie_higher_by_eV": [0.01, 0.18, 0.18], "bonded_neighbours_Å": {"In102": "O84 2.12, O85 2.18, O86 2.19, C126 2.21, F122 2.39, F121 2.42"}, "bonds_that_tie_it_to_the_surface_Å": {"In102": [2.12, 2.18, 2.19, 2.39, 2.42]}, "ligands'_bonds_to_metal_atoms_Å": ["C₂H₅: C126–In102 2.21"], "rise_from_its_starting_place_Å": 0.2, "bader_charges_e": {"In102": 1.76, "C126": -0.35, "sum over the ligands": -0.37}, "gap_eV": {"r²SCAN+rVV10": 1.86, "HSE06-D3(BJ)": 2.68}, "dipole_e_Å": 0.22}, {"state": "the surface with 2 C₂H₅ on its In atom and 2 F fewer", "formula": "In₄₈C₄H₁₀O₆₆F₁₀", "other_starts_relaxed_by_dft_lie_higher_by_eV": [0.18, 0.3, 0.35, 0.4, 0.54], "bonded_neighbours_Å": {"In102": "C125 2.15, C132 2.19, F124 2.18, O112 2.21"}, "bonds_that_tie_it_to_the_surface_Å": {"In102": [2.18, 2.21]}, "ligands'_bonds_to_metal_atoms_Å": ["C₂H₅: C125–In102 2.15", "C₂H₅: C132–In102 2.19"], "rise_from_its_starting_place_Å": 2.83, "bader_charges_e": {"In102": 1.41, "C125": -0.31, "C132": -0.33, "sum over the ligands": -0.67}, "gap_eV": {"r²SCAN+rVV10": 1.75, "HSE06-D3(BJ)": 2.56}, "band_edges_from_the_vacuum_eV": {"r²SCAN+rVV10": {"highest_filled": -6.31, "lowest_empty": -4.57}, "HSE06-D3(BJ)": {"highest_filled": -6.85, "lowest_empty": -4.29}}, "dipole_e_Å": 0.71, "positions_Å": "In102 12.50 5.30 15.99; O112 12.43 4.95 13.81; F124 11.03 6.78 15.33; C125 11.31 3.83 17.00; C126 9.87 4.29 17.22; H127 11.34 2.96 16.34; H128 11.80 3.57 17.94; H129 9.27 3.49 17.67; H130 9.81 5.15 17.89; H131 9.39 4.59 16.29; C132 14.34 6.49 16.00; C133 15.63 5.68 15.90; H134 14.33 7.07 16.92; H135 14.27 7.24 15.20; H136 16.51 6.33 15.86; H137 15.76 5.01 16.75; H138 15.65 5.03 15.01"}, {"state": "C₂H₆", "formula": "C₂H₆", "bonded_neighbours_Å": {"H1": "C2 1.09"}, "bader_charges_e": {"H1": -0.02, "C2": 0.06}}, {"state": "HF", "formula": "HF", "bonded_neighbours_Å": {"H1": "F2 0.92"}, "bader_charges_e": {"H1": 0.72, "F2": -0.72}}, {"state": "the surface without its In atom and 3 F", "formula": "In₄₇O₆₆F₉", "other_starts_relaxed_by_dft_lie_higher_by_eV": [0.38, 0.4, 0.47], "bonded_neighbours_Å": {"O86": "In110 2.06, In61 2.08, In100 2.13", "O85": "In109 2.06, In59 2.08, In101 2.13", "O84": "In108 2.06, In60 2.08, In99 2.13", "F120": "In110 2.12, In101 2.21", "F121": "In109 2.12, In99 2.21", "In110": "O86 2.06, O92 2.15, O89 2.15, O117 2.16, F120 2.12", "In109": "O85 2.06, O91 2.15, O88 2.15, O119 2.16, F121 2.12", "In108": "O84 2.06, O90 2.15, O87 2.15, O118 2.16, F122 2.12"}, "gap_eV": {"r²SCAN+rVV10": 1.71, "HSE06-D3(BJ)": 2.71}, "dipole_e_Å": 0.43, "positions_Å": "O84 16.06 0.93 12.23; O85 14.26 -1.97 12.23; O86 12.65 1.04 12.23; In108 16.14 2.71 13.27; In109 15.75 -2.93 13.27; In110 11.07 0.22 13.27; F120 12.13 -1.15 14.48; F121 16.41 -1.32 14.48"}, {"state": "InF(C₂H₅)₂", "formula": "InC₄H₁₀F", "bonded_neighbours_Å": {"In1": "F2 1.99, C3 2.15, C10 2.15"}, "bader_charges_e": {"In1": 1.35, "F2": -0.77, "C3": -0.3, "C10": -0.3}, "homo_lumo_gap_eV": {"r²SCAN+rVV10": 4.71, "HSE06-D3(BJ)": 5.34}, "positions_Å": "In1 8.09 8.87 10.14; F2 6.56 7.91 9.29; C3 9.13 9.77 8.48; C4 8.23 9.87 7.26; H5 10.00 9.13 8.29; H6 9.52 10.74 8.79; H7 7.81 8.90 6.98; H8 8.79 10.26 6.40; H9 7.39 10.54 7.43; C10 7.82 8.48 12.25; C11 6.97 7.24 12.48; H12 8.80 8.41 12.72; H13 7.34 9.37 12.66; H14 7.47 6.34 12.12; H15 6.77 7.10 13.54; H16 6.02 7.30 11.95"}, {"state": "InF₃", "formula": "InF₃", "bonded_neighbours_Å": {"In1": "F4 1.92, F3 1.92, F2 1.92"}, "bader_charges_e": {"In1": 2.05, "F4": -0.68}}, {"state": "(InF(C₂H₅)₂)₂", "formula": "In₂C₈H₂₀F₂", "other_starts_relaxed_by_dft_lie_higher_by_eV": [0.04], "bonded_neighbours_Å": {"In1": "C3 2.15, C10 2.16, F18 2.16, F2 2.16", "In17": "C19 2.15, C26 2.15, F18 2.16, F2 2.16"}, "bader_charges_e": {"In1": 1.43, "In17": 1.42, "F18": -0.79, "C26": -0.3}}, {"state": "Zn(C₂H₅)₂", "formula": "ZnC₄H₁₀", "bonded_neighbours_Å": {"Zn1": "C2 1.93, C9 1.93"}, "bader_charges_e": {"Zn1": 0.78, "C9": -0.31}}, {"state": "ZnF(C₂H₅)", "formula": "ZnC₂H₅F", "bonded_neighbours_Å": {"Zn1": "F2 1.74, C3 1.90"}, "bader_charges_e": {"Zn1": 0.99, "F2": -0.72, "C3": -0.27}}]}, "run_times": ["r²SCAN+rVV10 relaxation in our DFT code, with the learned potential PET-MAD choosing the steps, 21 runs (122 to 138 atoms): 87 to 1,203 s each on 16 vCPUs (AMD EPYC, AMD EPYC 9755, Intel Xeon).", "r²SCAN+rVV10 single point in our DFT code, with a search for lower electronic states, 21 runs (122 to 138 atoms): 194 to 1,041 s each on 16 vCPUs (AMD EPYC, AMD EPYC 9755, Intel Xeon).", "search for low forms with the learned potential PET-MAD and D3(BJ), 7 runs (122 to 138 atoms): 951 to 4,412 s each on 16 vCPUs (AMD EPYC, Intel Xeon).", "search for low forms with the learned potential PET-MAD and D3(BJ) (126 atoms): 1,986 s on 32 vCPUs (AMD EPYC).", "rev-vdW-DF2 single point in our DFT code, with a search for lower electronic states, 5 runs (122 to 138 atoms): 163 to 473 s each on 16 vCPUs (AMD EPYC, AMD EPYC 9755).", "RPBE single point in our DFT code, with a search for lower electronic states, 5 runs (122 to 138 atoms): 143 to 404 s each on 16 vCPUs (AMD EPYC, AMD EPYC 9755).", "HSE06-D3(BJ) single point in our DFT code, with a search for lower electronic states, 2 runs (122 to 126 atoms): 30 to 31 s each on one H200.", "ωB97M-V single point in our DFT code, with a search for lower electronic states, 2 runs (122 to 126 atoms): 99 to 112 s each on one H200.", "HSE06-D3(BJ) single point in our DFT code, with a search for lower electronic states (132 atoms): 2,469 s on 32 vCPUs (Intel Xeon).", "ωB97M-V single point in our DFT code, with a search for lower electronic states (132 atoms): 5,065 s on 32 vCPUs (Intel Xeon).", "HSE06-D3(BJ) single point in our DFT code, with a search for lower electronic states, 2 runs (122 to 138 atoms): 34 to 41 s each on one H100.", "ωB97M-V single point in our DFT code, with a search for lower electronic states, 2 runs (122 to 138 atoms): 114 to 129 s each on one H100.", "search for a molecule's low forms with the learned potential OrbMol-v2, 7 runs (2 to 31 atoms): 11 to 251 s each on 8 vCPUs (AMD EPYC, Intel Xeon).", "r²SCAN+rVV10 relaxation of a molecule in our DFT code, with the learned potential OrbMol-v2 choosing the steps, 8 runs (2 to 32 atoms): 12 to 145 s each on 16 vCPUs (AMD EPYC).", "r²SCAN+rVV10 single point of a molecule in our DFT code, with a search for lower electronic states, 6 runs (2 to 16 atoms): 32 to 163 s each on 8 vCPUs (AMD EPYC, AMD EPYC 9755).", "rev-vdW-DF2 single point of a molecule in our DFT code, with a search for lower electronic states, 6 runs (2 to 16 atoms): 18 to 85 s each on 8 vCPUs (AMD EPYC, AMD EPYC 9755).", "RPBE single point of a molecule in our DFT code, with a search for lower electronic states, 6 runs (2 to 16 atoms): 9 to 45 s each on 8 vCPUs (AMD EPYC, AMD EPYC 9755).", "HSE06-D3(BJ) single point of a molecule in our DFT code, with a search for lower electronic states, 3 runs (2 to 8 atoms): 19 to 24 s each on 8 vCPUs (AMD EPYC).", "ωB97M-V single point of a molecule in our DFT code, with a search for lower electronic states, 3 runs (2 to 8 atoms): 58 to 66 s each on 8 vCPUs (AMD EPYC).", "HSE06-D3(BJ) single point of a molecule in our DFT code, with a search for lower electronic states, 2 runs (16 to 32 atoms): 81 to 176 s each on 16 vCPUs (AMD EPYC 9755).", "ωB97M-V single point of a molecule in our DFT code, with a search for lower electronic states, 2 runs (16 to 32 atoms): 275 to 565 s each on 16 vCPUs (AMD EPYC 9755).", "r²SCAN+rVV10 single point of a molecule in our DFT code, with a search for lower electronic states, 2 runs (32 atoms): 71 to 147 s each on 16 vCPUs (AMD EPYC, AMD EPYC 9755).", "rev-vdW-DF2 single point of a molecule in our DFT code, with a search for lower electronic states (32 atoms): 45 s on 16 vCPUs (AMD EPYC).", "RPBE single point of a molecule in our DFT code, with a search for lower electronic states (32 atoms): 39 s on 16 vCPUs (AMD EPYC).", "HSE06-D3(BJ) single point of a molecule in our DFT code, with a search for lower electronic states, 2 runs (9 to 15 atoms): 10 to 13 s each on one H200.", "ωB97M-V single point of a molecule in our DFT code, with a search for lower electronic states, 2 runs (9 to 15 atoms): 15 to 20 s each on one H200."]}